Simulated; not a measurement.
{"formula": "C8H5CuN7O2", "space_group": "P-1", "property": "relaxed structure and formation energy", "method": {"name": "r²SCAN+rVV10", "program": "dft", "known_error": "On molecular and organic crystals with hydrogen in our tests, none with a Hubbard U, it put 14 formation energies 0.1 eV per atom below their measured enthalpies, and made volumes 5% too small, on average. Its competing phases and elements may have used any of our builds. Put on one zero, their energies agreed within 0.13 meV per atom in nine of ten, but about one magnetic run in fifty ended in another state."}, "notes": ["The hull is built from a list of measured and predicted phases of these elements, in the same method. Most of those were relaxed by a learned potential and then loosely by DFT, which in a few left the potential's cell as it was.", "In our tests the cohesive energies of 22 transition metals missed by 0.4 eV per atom on average, and a compound carries its elements' errors in proportion.", "The formation energy leaves out zero-point energy, which matters with so much hydrogen.", "An organic compound can lie far above the hull and still keep, since its bonds change only over high barriers.", "The groups are judged by their atoms' distances, and leave out bonds to metals.", "A label such as Cu1 counts that element's sites, in the structure's order.", "The formation energy is relative to fcc Cu, graphite, O₂ molecules, N₂ molecules and H₂ molecules.", "Our list of phases has no other structure of this formula, so none was compared.", "r²SCAN makes azides too stable beside N₂. In our tests without dispersion, 11 metal azides all came out below their measured formation enthalpies (Gray and Waddington, 1956, Proc. R. Soc. Lond. A 235, 106), by 0.5 to 1.1 eV for each N₃ group. So an azide can seem stable though the real one would release energy by giving off N₂.", "r²SCAN binds monovalent Cu in oxides too weakly against divalent Cu and the metal, by about 0.1 eV for each Cu atom in our test against measurement. So it makes Cu₂O unstable against CuO and Cu, though the real one is stable.", "Without a U, the gap in r²SCAN+rVV10 of a compound with moments on an open d shell can be several times too narrow.", "r²SCAN+rVV10 can choose the wrong magnetic order, or give one to a crystal that really has none."], "caution": "Some of these results are doubtful; see the notes after them.", "values": {"formation_energy_eV_per_atom": 0.016, "energy_above_hull_meV_per_atom": 350, "cohesive_energy_eV_per_atom": 5.06, "band_gap_eV": 1.37, "gap_is_direct": false, "least_direct_gap_eV": 1.38, "density_g_per_cm3": 1.97, "volume_Å3_per_atom": 10.8, "magnetic_order": "ferromagnetic", "kind_of_order_is_decided_in_this_method": false, "net_moment_μB_per_formula_unit": 1.0, "covalent_groups_of_non_metals_per_formula_unit": {"C8H5N4O2": 1, "N3": 1}, "dimensions_of_bonding": 2, "is_polar": false, "nearest_neighbours_Å": {"C–H": 1.08, "N–N": 1.14, "C–O": 1.26, "C–N": 1.31, "C–C": 1.38, "Cu–O": 1.94}, "neighbours": {"Cu1 and Cu2": "2 O at 1.94 to 1.97 Å and 4 N (2 at 1.99 to 2.00 and 2 at 2.39 to 2.49 Å) [2 more N at 2.74 to 2.78 Å]", "C1": "3 C (1 at 1.39, 1 at 1.40 and 1 at 1.49 Å)", "C2, C3, C5 and C8": "1 H at 1.08 Å and 2 C at 1.38 to 1.40 Å (C–C–C 119 to 121°)", "C4": "2 O at 1.26 and 1.27 Å (127° apart) and 1 C at 1.49 Å", "C6": "2 C at 1.39 Å and 1 N at 1.42 Å", "C7": "1 H at 1.08 Å and 2 N at 1.31 and 1.35 Å (N–C–N 109°)", "O1 and O2": "1 C at 1.26 to 1.27 Å and 1 Cu at 1.94 to 1.97 Å (C–O–Cu 128 to 132°)", "N1": "1 N at 1.21 Å and 2 Cu at 1.99 and 2.00 Å", "N2": "2 N at 1.14 and 1.21 Å (179° apart)", "N3": "1 N at 1.14 Å", "N4": "2 N at 1.28 and 1.35 Å (112° apart) and 1 Cu at 2.39 Å", "N5": "2 C at 1.35 and 1.42 Å and 1 N at 1.35 Å", "N6": "2 N at 1.28 and 1.35 Å (106° apart)", "N7": "1 C at 1.31 Å, 1 N at 1.35 Å (C–N–N 106°) and 1 Cu at 2.49 Å", "H1, H2, H3, H4 and H5": "1 C at 1.08 Å"}, "shortest_distances_of_other_pairs_Å": {"Cu–Cu": 3.38}, "lowest_mixture_of_other_formulas": [{"formula": "C", "share_of_atoms": 0.31}, {"formula": "NH4CH2O2N", "space_group": "Ibam", "share_of_atoms": 0.299, "formation_energy_eV_per_atom": -0.731, "structure_is_from": "the Materials Project"}, {"formula": "N2", "space_group": "P4_2/mnm", "share_of_atoms": 0.239, "formation_energy_eV_per_atom": -0.047, "structure_is_from": "the Materials Project"}, {"formula": "NH4HCO3", "space_group": "Pccn", "share_of_atoms": 0.109, "formation_energy_eV_per_atom": -0.965, "structure_is_from": "the Materials Project"}, {"formula": "Cu", "share_of_atoms": 0.043}], "energy_above_that_mixture_meV_per_atom": 350}, "measured": ["Measured at 294 K: a = 6.817 Å, b = 8.045 Å, c = 11.276 Å, α = 97.33°, β = 106.82° and γ = 112.17° (Zhang et al., Journal of Solid State Chemistry, 2015; COD 1561984). The relaxed volume is 5.9% smaller. In the measured cell, the relaxed fractional coordinates put every atom but H within 0.14 Å of its measured place, and every H within 0.21 Å. A measured place of H is often rough, above all where it was found with X-rays, which hardly see H and put it too near the atom that it is bonded to.", "Measured: volume 11.48 Å³/atom (294 K, diffraction)."], "structure": {"cell": {"a": 6.755, "b": 7.677, "c": 11.255, "alpha": 97.15, "beta": 106.22, "gamma": 113.14}, "sites": [["Cu", "1a", 0, 0, 0], ["Cu", "1d", 0.5, 0, 0], ["C", "2i", 0.0005, 0.1591, 0.3705], ["C", "2i", 0.0098, 0.3203, 0.5716], ["C", "2i", 0.1101, 0.7838, 0.5561], ["C", "2i", 0.1209, 0.9321, 0.7707], ["C", "2i", 0.2311, 0.1999, 0.428], ["C", "2i", 0.2421, 0.3661, 0.6257], ["C", "2i", 0.3001, 0.5416, 0.8456], ["C", "2i", 0.3536, 0.3039, 0.5556], ["O", "2i", 0.0209, 0.9988, 0.829], ["O", "2i", 0.3127, 0.9302, 0.8197], ["N", "2i", 0.2164, 0.88, 0.0418], ["N", "2i", 0.2377, 0.8215, 0.1369], ["N", "2i", 0.2568, 0.7641, 0.2265], ["N", "2i", 0.3337, 0.3125, 0.0888], ["N", "2i", 0.3706, 0.4855, 0.7535], ["N", "2i", 0.3963, 0.4191, 0.2025], ["N", "2i", 0.4825, 0.6682, 0.9446], ["H", "2i", 0.0752, 0.6316, 0.3728], ["H", "2i", 0.1224, 0.4901, 0.8377], ["H", "2i", 0.29, 0.8183, 0.6011], ["H", "2i", 0.3132, 0.1512, 0.3704], ["H", "2i", 0.4672, 0.6617, 0.3986]], "relaxed_in": "r²SCAN+rVV10", "before_relaxation": {"source": "a measured one from the Crystallography Open Database", "space_group": "P-1", "cell": {"a": 6.817, "b": 8.045, "c": 11.276, "alpha": 97.33, "beta": 106.82, "gamma": 112.17}, "sites": [["Cu", "1a", 0, 0, 0], ["Cu", "1d", 0.5, 0, 0], ["C", "2i", 0.0061, 0.1601, 0.3729], ["C", "2i", 0.0136, 0.3181, 0.5717], ["C", "2i", 0.1025, 0.7837, 0.5559], ["C", "2i", 0.1159, 0.9317, 0.7695], ["C", "2i", 0.2316, 0.2009, 0.4317], ["C", "2i", 0.2423, 0.3641, 0.6268], ["C", "2i", 0.3027, 0.544, 0.8447], ["C", "2i", 0.3515, 0.3033, 0.559], ["O", "2i", 0.0111, 0.9899, 0.8262], ["O", "2i", 0.31, 0.9378, 0.8189], ["N", "2i", 0.2243, 0.8948, 0.0442], ["N", "2i", 0.2349, 0.8225, 0.1321], ["N", "2i", 0.2437, 0.7538, 0.2142], ["N", "2i", 0.3387, 0.3135, 0.0897], ["N", "2i", 0.37, 0.4847, 0.7552], ["N", "2i", 0.4007, 0.4222, 0.2019], ["N", "2i", 0.4807, 0.6694, 0.9424], ["H", "2i", 0.0612, 0.6454, 0.3808], ["H", "2i", 0.144, 0.501, 0.84], ["H", "2i", 0.2566, 0.8146, 0.5943], ["H", "2i", 0.3049, 0.1594, 0.3855], ["H", "2i", 0.4957, 0.6695, 0.4018]]}}, "notes_on_the_results": {"notes": ["DFT reaches this structure both by itself and after a learned potential has taken the relaxation's first steps. No distortion of lower symmetry was looked for, except any that an order of spins or orbitals brings, so the crystal may be unstable against one.", "Its volume ends 6% smaller than in the measured structure from which it began. The calculation leaves out thermal and zero-point expansion.", "Through its 2 O and 4 N, each Cu shares corners with 2 Cu (Cu–N–Cu 116°). That count leaves out C.", "The strongest bonds, judged by their lengths, form layers, and the shortest contact between those is N–H at 2.36 Å. Between atoms other than H it is N–N at 3.07 Å.", "The magnetic order is undecided, since the lowest states are too close to rank with confidence.", "The band gap is indirect, from the zone-boundary point k = (0, 0.5, −0.5) to Γ. Both edges of the gap belong to the minority spin. The least direct gap within one spin lies at the zone-boundary point k = (0, 0.5, −0.5). Here k is in the reciprocal axes of the conventional cell."]}, "run_times": {"relaxation_and_ground_state": ["The learned potential PET-MAD, first guess at the structure, which DFT may not use (46 atoms): 35 s on 4 vCPUs (AMD EPYC).", "r²SCAN+rVV10 single point, 16 runs: from 9 s (46 atoms, 18 k-points, light settings) to 44 s (92 atoms, 12 k-points, spin-polarised, light settings) on 16 vCPUs, summing to 4.7 min.", "r²SCAN+rVV10 relaxation, 6 runs (spin-polarised): from 18 s (46 atoms, 18 k-points, 2 steps) to 84 s (92 atoms, 50 k-points, 2 steps) on 16 vCPUs (AMD EPYC), summing to 4.8 min.", "r²SCAN+rVV10 single point with band energies, 2 runs (46 atoms, 100 k-points, spin-polarised): 48 s (bands at 37 k-points) and 73 s (bands at 93 k-points) on 16 vCPUs (AMD EPYC).", "Together these used 3.1 vCPU-hours."]}}